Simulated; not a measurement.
{"what": "The passage of one Hf atom through graphene with a single C vacancy whose 3 rim atoms are replaced by N.", "series": ["Metals through graphene with a single C vacancy whose 3 rim atoms are replaced by N (the metal changes)", "Hf through openings in graphene (the opening changes)"], "method": "Plane-wave PAW DFT in our DFT code, with a smooth cutoff about 510 eV, Gaussian smearing of 0.05 eV, a dipole correction and a search for lower electronic states at each minimum and top. Structures, and every value that names no other method, are from r²SCAN+rVV10 on a shifted 2×2 k-mesh, at its own lattice constant. The values of HSE06+rVV10, rev-vdW-DF2, RPBE are single points at those structures, and not their own minima or saddles. HSE06's rVV10 has our DFT code's own fitted damping. RPBE has no dispersion. Each value under energies includes the change that r²SCAN+rVV10 gave on a shifted 4×4 k-mesh. The periodic cell is neutral, with one guest, and the sheet free-standing, with no substrate, metal film or field. Energies are static, with no zero-point or thermal terms, and with collinear spin and no spin–orbit coupling.", "search": "The learned potential PET-MAD-S 1.6 proposed the structures: it dropped the atom on up to ten spots of each face (or of one, where they're alike) and put it at 16 random places in the sheet, all within 2.3 Å of the defect's middle, and relaxed 15 ways through, of which 1 had its minima relaxed in DFT. The minima and tops given here were then relaxed in r²SCAN+rVV10, with every atom free and the cell fixed, the tops by a climbing elastic band. The atom was also dropped into the widest channel in r²SCAN+rVV10 itself. The path is the lowest over all those hops, which may be joined through copies by symmetry. Hops that looked far lower than the highest weren't climbed. No path was tried on which the atom stays behind in place of one of the sheet's, so a lower route may exist. The landings and the path were chosen on the coarser k-mesh. In choosing the deepest minimum, one more within 0.15 eV of the lowest was also compared on the finer one.", "lab_check": "The barriers are unchecked, as we found no measured one for a metal's passage through a known opening. Against related measurements, mostly on supported sheets or bulk crystals, r²SCAN+rVV10 missed two of our marks. Taking a top under the free atom's energy plus 0.3 eV as passable, it gave 4 of 5 reported outcomes (3 of them inferred with DFT's help), but not the only one that was blocked, Au at bilayer silica. For K on graphene it gave a binding 46% (0.46 eV) stronger, and a height just over 7% lower, than those on graphite, against marks of 25% and 7%. It met our marks on 6 bond lengths in graphene's holes (1.2% off on average; 4 are EXAFS fits of N-doped carbon powders) and on adatoms' sites and magnetism (5 of 6 right, but not Co's site).", "known_errors": "The search can miss a lower path or minimum. A second one, with other random starts and twice the effort, moved 5 of 58 random cases' barriers by over 0.1 eV: one down by 0.4 eV (53%), and four up by 8 to 14%. Another learned potential led DFT to a barrier over 0.1 eV lower in 2 of 27 (by 4 to 5%), and to such a deeper minimum in 1 of 28 (by 7% of its binding). Cells about twice as large moved 10 barriers by 0.05 eV on average (1.5% of their mean, but 45% of the smallest), and their binding energies by up to 7%, though the cases that depend most on the k-mesh weren't among them. In 4 cases VASP, on the same structures, differed by up to 0.02 eV in the barrier (at most 8%) and up to 0.13 eV in the binding energy (29% of that one).", "definitions": "A minimum counts if the guest has pulled none of the sheet's atoms from its place and lies within 3.1 Å of the defect's axis, or else only where no other was found. A landing is the lowest such one that an atom dropped from that side relaxed into, which can lie within the sheet, or at which the proposed paths stopped at over 0.5 Å from the middle on that side, if the way from there has the same top. A barrier is the path's top over that landing, so it leaves out the energy to get away again afterwards. The binding energy is the free atom's and the empty sheet's, less that of the deepest minimum that counts, which needn't lie on the path. A height is over the sheet's middle plane, as that lies about the atom. The solid metal is hcp Hf.", "empty_sheet": {"cell": "N3C68", "unstrained_lattice_constant_A": 2.455, "faces_are_alike": true, "widest_straight_channel_radius_to_the_nuclei_A": 1.5, "buckling_A": 0.37, "cell_moment_muB": {"r²SCAN+rVV10": 1.0, "HSE06+rVV10": 1.0, "rev-vdW-DF2": 0.68, "RPBE": 0.87}, "work_function_of_the_upper_face_eV": 4.62, "about": "This is the lowest form that was found from starts near the plain cut. One whose atoms have hopped to other sites could be lower.", "largest_move_as_the_opening_relaxed_A": 0.21}, "free_atom_moment_muB": {"r²SCAN+rVV10": 2.0, "HSE06+rVV10": 2.0, "rev-vdW-DF2": 2.0, "RPBE": 2.0}, "outcome": "In r²SCAN+rVV10 the cell's moment is 3 μB at the upper landing and 1 at the top, so the barrier assumes that the spin changes freely on the way. In r²SCAN+rVV10 the opening holds the atom 5.0 eV more tightly than the perfect sheet does, so getting away costs more than passing.", "energies": {"barrier_from_above_eV": {"r²SCAN+rVV10": 1.87, "HSE06+rVV10": 2.13, "rev-vdW-DF2": 1.66, "RPBE": 1.55}, "binding_energy_eV": {"r²SCAN+rVV10": 6.67, "HSE06+rVV10": 6.55, "rev-vdW-DF2": 6.45, "RPBE": 5.54}, "top_over_the_free_atom_eV": {"r²SCAN+rVV10": -4.79, "HSE06+rVV10": -4.42, "rev-vdW-DF2": -4.79, "RPBE": -3.99}, "deepest_minimum_over_the_solid_metal_eV": {"r²SCAN+rVV10": 0.02}, "top_over_the_solid_metal_eV": {"r²SCAN+rVV10": 1.89}, "deepest_minimum_over_an_adatom_on_the_perfect_sheet_eV": {"r²SCAN+rVV10": -5.03, "HSE06+rVV10": -4.92, "rev-vdW-DF2": -4.83, "RPBE": -4.66}, "top_over_an_adatom_on_the_perfect_sheet_eV": {"r²SCAN+rVV10": -3.15, "HSE06+rVV10": -2.8, "rev-vdW-DF2": -3.17, "RPBE": -3.1}}, "agreement": {"barrier_from_above": "The 4 functionals span 0.58 eV (31% of r²SCAN+rVV10's value), and agree on the sign.", "binding_energy": "The 4 functionals span 1.13 eV (17% of r²SCAN+rVV10's value), and agree on the sign.", "top_over_the_free_atom": "The 4 functionals span 0.80 eV (17% of r²SCAN+rVV10's value), and agree on the sign."}, "rates": {"about": "log₁₀ of the passages a second of an atom at the upper landing, by Arrhenius's law with an assumed, and not calculated, attempt frequency of 10¹³ per second. It leaves out getting away on the far side, and the atom's leaving by easier ways.", "at_100_C": {"r²SCAN+rVV10": -12.3, "HSE06+rVV10": -15.8, "rev-vdW-DF2": -9.4, "RPBE": -7.9, "spread_in_decades": 7.8}, "at_400_C": {"r²SCAN+rVV10": -1.0, "HSE06+rVV10": -2.9, "rev-vdW-DF2": 0.6, "RPBE": 1.4, "spread_in_decades": 4.3}}, "landing_from_above": {"height_A": 1.48, "nearest_neighbours_A": {"N": [2.01, 2.01, 2.01]}, "guest_hirshfeld_moment_muB": 1.22, "guest_bader_charge_e": 1.58, "largest_move_of_a_sheet_atom_A": 0.7, "cell_moment_muB": {"r²SCAN+rVV10": 2.96, "HSE06+rVV10": 3.0, "rev-vdW-DF2": 1.93, "RPBE": 2.08}, "about_the_moments": "On the finer k-mesh r²SCAN+rVV10 gives the cell 2.56 μB, so these moments, and the splitting of any levels, come partly from the coarser one.", "work_function_of_the_upper_face_eV": 3.95}, "top_of_the_path": {"height_A": -1.32, "nearest_neighbours_A": {"N": [1.89, 2.04, 2.09], "C": [2.57]}, "guest_hirshfeld_moment_muB": 0.71, "guest_bader_charge_e": 1.77, "sheet_bonds_opened": ["C–N from 1.33 to 1.99 Å"], "largest_move_of_a_sheet_atom_A": 1.36, "cell_moment_muB": {"r²SCAN+rVV10": 0.98, "HSE06+rVV10": 1.0, "rev-vdW-DF2": 0.76, "RPBE": 0.84}, "about_the_moments": "On the finer k-mesh r²SCAN+rVV10 gives the cell 0.74 μB, so these moments, and the splitting of any levels, come partly from the coarser one.", "work_function_of_the_upper_face_eV": 3.98, "energy_of_bending_the_sheet_alone_eV": 4.55}, "path": {"about": "From above to below, in r²SCAN+rVV10, without the finer mesh. Energies count from the landing from above, and the images' include the smearing's entropy.", "steps": [{"minimum_eV": 0.0, "height_A": 1.48, "nearest_neighbours_A": {"N": [2.01, 2.01, 2.01]}}, {"hop": "climbed", "top_eV": 1.22, "images_height_A": [1.48, 1.26, 1.02, 0.24, -0.69, -0.9], "images_eV": [0.0, 0.09, 1.04, 1.22, 0.33, 0.18], "images_cell_moment_muB": [3.0, 1.0, 1.0, 0.0, 1.0, 1.0]}, {"minimum_eV": 0.18, "height_A": -0.9, "nearest_neighbours_A": {"N": [1.93, 2.15, 2.19], "C": [2.12, 2.48, 2.66, 2.66]}}, {"hop": "climbed", "top_eV": 1.87, "images_height_A": [-0.9, -1.07, -1.32, -1.45, -1.48], "images_eV": [0.18, 0.32, 1.87, 0.14, 0.0], "images_cell_moment_muB": [1.0, 1.0, 1.0, 2.0, 3.0]}, {"minimum_eV": 0.0, "height_A": -1.48, "nearest_neighbours_A": {"N": [2.01, 2.01, 2.01]}}], "crosses_this_far_from_the_axis_A": 0.8}, "structures": {"about": "Cartesian positions in Å, from r²SCAN+rVV10, of the guest and of 24 of the sheet's atoms about its way.", "cell": [[14.728, 0.0, 0.0], [-7.364, 12.755, 0.0], [0.0, 0.0, 14.0]], "empty": ["N 1.30 -0.75 -0.04", "C -1.17 2.14 -0.05", "N -0.01 1.50 -0.17", "C -1.22 3.56 -0.01", "C 1.27 -2.08 0.02", "C 2.47 -2.84 0.02", "C 2.44 -0.06 -0.05", "C 3.70 -0.72 -0.03", "C 1.16 2.13 -0.10", "C 2.41 1.39 -0.09", "C 0.00 4.27 -0.02", "C 1.22 3.56 -0.03", "C 3.70 -2.13 0.00", "C 3.64 2.10 -0.06", "C -3.69 -0.72 0.01", "C -3.69 -2.13 0.02", "C -2.47 -2.83 0.03", "C -2.44 -0.05 0.07", "N -1.30 -0.74 0.20", "C -3.65 2.10 0.01", "C -2.41 1.39 0.01", "C 0.00 -4.20 0.05", "C -1.26 -2.08 0.10", "C 0.00 -2.78 0.07"], "landing_from_above": ["Hf -0.01 0.00 1.77", "N 1.37 -0.79 0.54", "C -1.22 2.17 0.23", "N 0.00 1.58 0.53", "C -1.23 3.56 0.04", "C 1.27 -2.14 0.25", "C 2.47 -2.85 0.07", "C 2.49 -0.03 0.25", "C 3.70 -0.71 0.06", "C 1.22 2.17 0.24", "C 2.43 1.40 0.21", "C 0.00 4.27 0.01", "C 1.23 3.56 0.05", "C 3.70 -2.14 0.03", "C 3.67 2.12 0.05", "C -3.70 -0.71 0.03", "C -3.70 -2.13 0.00", "C -2.47 -2.85 0.04", "C -2.49 -0.03 0.22", "N -1.37 -0.79 0.52", "C -3.67 2.12 0.02", "C -2.43 1.40 0.18", "C 0.00 -4.24 0.05", "C -1.27 -2.14 0.23", "C 0.00 -2.80 0.21"], "top_of_the_path": ["Hf -0.24 0.01 -1.71", "N 1.32 -0.73 -0.54", "C -1.36 2.07 -0.65", "N 0.45 1.75 -1.42", "C -1.24 3.48 -0.46", "C 1.25 -2.10 -0.29", "C 2.46 -2.83 -0.13", "C 2.49 -0.01 -0.27", "C 3.69 -0.71 -0.03", "C 1.40 2.23 -0.66", "C 2.50 1.42 -0.24", "C 0.01 4.23 -0.40", "C 1.29 3.60 -0.34", "C 3.69 -2.13 -0.05", "C 3.70 2.12 0.05", "C -3.73 -0.72 0.24", "C -3.72 -2.14 0.24", "C -2.48 -2.84 0.13", "C -2.54 -0.04 0.01", "N -1.39 -0.75 -0.19", "C -3.70 2.11 0.08", "C -2.49 1.38 -0.14", "C -0.01 -4.22 -0.05", "C -1.29 -2.11 -0.07", "C -0.01 -2.78 -0.18"]}, "run_times": ["relaxation with r²SCAN+rVV10 in our DFT code (2 atoms): 4 s on 8 vCPUs (AMD EPYC).", "starting structures, relaxed by the learned potential PET-MAD-S 1.6 (71 atoms): 63 s on 4 vCPUs (AMD EPYC).", "r²SCAN+rVV10 relaxations in our DFT code, with searches for lower electronic states, 9 runs (71 to 72 atoms): 146 to 1,085 s each on 16 vCPUs (AMD EPYC, Intel Xeon).", "a search for resting places and paths, by the learned potential PET-MAD-S 1.6 (72 atoms): 717 s on 8 vCPUs (AMD EPYC).", "r²SCAN+rVV10 climbing elastic band in our DFT code, with a search for lower electronic states at its top, 2 runs (72 atoms): 999 to 1,420 s each on 16 vCPUs (AMD EPYC, Intel Xeon).", "single points in our DFT code, with searches for lower electronic states, by r²SCAN+rVV10, rev-vdW-DF2, RPBE, 5 runs (1 to 72 atoms): 52 to 777 s each on 16 vCPUs (AMD EPYC, AMD EPYC 9755).", "HSE06+rVV10 single point in our DFT code, started from r²SCAN+rVV10's, with searches for lower electronic states, 4 runs (1 to 72 atoms): 15 to 43 s each on one H200.", "single points in our DFT code, with searches for lower electronic states, by r²SCAN+rVV10 (71 atoms): 181 s on 16 vCPUs (AMD EPYC).", "r²SCAN+rVV10 relaxation of the solid metal in our DFT code (2 atoms): 15 s on 8 vCPUs (AMD EPYC)."]}